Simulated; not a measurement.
{"formula": "Tl2SeBr4Cl2", "space_group": "I4/mmm", "property": "Bader charges", "method": {"name": "r²SCAN+rVV10, with Bader's analysis of the density", "program": "our DFT code", "known_error": "In our tests on over 100 crystals, our DFT code's and VASP's mean charges of an element differed by 0.01 e in the median, and by about 0.3 e at most, in perchlorates, where our DFT code's match a calculation with all the electrons."}, "notes": ["A Bader charge is not an oxidation state: in a salt it's usually smaller, and in an alloy it also counts how the atoms share the space.", "Our own script averages the atoms' charges, and gives any maximum of the density on a bond between two like atoms of a non-metal or metalloid to those atoms.", "The values leave out spin–orbit coupling.", "The remaining notes are on the crystal's structure and ground state.", "Without spin–orbit coupling, the gap in r²SCAN+rVV10 of a halide of Tl or Pb is typically about 10% too narrow."], "values": {"mean_charges_e": {"Tl": 0.76, "Se": 1.01, "Br": -0.38, "Cl": -0.5}, "mean_basin_volumes_Å3": {"Tl": 30.8, "Se": 14.6, "Br": 31.9, "Cl": 28.0}}, "structure": {"cell": {"a": 7.264, "c": 9.838}, "sites": [["Tl", "4d", 0, 0.5, 0.25], ["Se", "2a", 0, 0, 0], ["Br", "8h", 0.2503, 0.2503, 0], ["Cl", "4e", 0, 0, 0.2444]], "relaxed_in": "r²SCAN+rVV10", "starting_structure": "a calculated one, made by putting other elements into a structure from the Materials Project or the Crystallography Open Database and relaxing it with the learned potential PET-OMat"}, "ground_state": {"method": "r²SCAN+rVV10", "program": "our DFT code", "energy_above_hull_meV_per_atom": 2, "magnetic_order": "none"}, "notes_on_the_results": {"notes": ["The remaining notes are on the crystal's structure and ground state.", "The crystal's relaxation began in space group I4/m with 9 atoms in the primitive cell, and ended within 0.03 Å of the higher symmetry of space group I4/mmm."]}, "run_times": {"this_property": ["Our DFT code, r²SCAN+rVV10 single point with Bader charges (9 atoms, 144 k-points): 25 s on 4 vCPUs (Intel Xeon)."]}}